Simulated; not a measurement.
{"formula": "ZnGeP2", "space_group": "I-42d", "property": "surface energy and band edges", "of": {"face": "(1 0 1)", "terminations": ["P, with Zn at 0.61 Å, P at 1.24 Å and Ge at 1.82 Å beneath it as cut", "Zn, with P at 0.63 Å and Ge at 1.21 Å beneath it as cut"]}, "method": {"name": "r²SCAN on a slab, with HSE06 for the band edges that are marked so", "program": "dft", "known_error": "We haven't tested such a face's values against measurement."}, "notes": ["The surface stress is rough: in our test on one face of a metal, it went from 0.8 to 1.9 N/m with the mesh and the thickness.", "The cut breaks 9.2 Zn–P (2.36 Å) and 3.1 Ge–P (2.33 Å) bonds per nm², for the two new faces together.", "The slab's two sides differ, so its energy and stress are their means, and any pair of numbers is in the order of the terminations.", "The slab is bare and stoichiometric. A learned potential (PET-OMat) chose its cut and starting positions, from which r²SCAN relaxed it, with its middle held. A reconstruction may have been missed.", "The remaining notes are on the crystal's structure and ground state.", "The gap in r²SCAN is typically 20 to 30% too narrow, by our tests."], "caution": "Some of these results are doubtful; see the notes after them.", "values": {"mean_surface_energy_J_per_m2": 1.15, "ionisation_energy_eV": null, "electron_affinity_eV": null, "mean_tensile_surface_stress_averaged_over_directions_N_per_m": 1.7, "outer_atoms_move_out_from_slab_middle_A": [{"P": -0.18}, {"Zn": -0.72}]}, "structure": {"cell": {"a": 5.447, "c": 10.73}, "sites": [["Zn", "4a", 0, 0, 0], ["Ge", "4b", 0, 0, 0.5], ["P", "8d", 0.2542, 0.25, 0.125]], "relaxed_in": "r²SCAN", "starting_structure": "a measured one from the Crystallography Open Database", "slab": {"atoms": 40, "thickness_A": 24.3, "surface_cell": {"a": 5.45, "b": 6.6, "gamma": 114.4}}}, "ground_state": {"method": "r²SCAN", "program": "dft", "energy_above_hull_meV_per_atom": 0, "magnetic_order": "none"}, "notes_on_the_results": {"notes": ["Once relaxed, the slab seems to have an electric field inside, which tilts its levels from one face to the other. So its levels are unreliable, and aren't given as values.", "Relaxing forms new P–P bonds of 2.54 Å.", "The slab has no gap, because its faces have states of their own or charge passes between them. Moments or a larger reconstruction could open a gap and lower the energy.", "Another cut of this face gives 1.01 J/m², as the mean of its two sides.", "Another cut of this face gives 1.03 J/m².", "The remaining notes are on the crystal's structure and ground state.", "Learned potentials relaxed some other structures of this formula and put them higher, and DFT didn't calculate them, so one may still be lower."]}, "run_times": {"this_property": ["The learned potential PET-OMat, first guess at the structure, which DFT may not use (8 atoms): 9 s on 4 vCPUs (Intel Xeon).", "The learned potential PET-OMat, screening and relaxations of candidate slabs, 3 runs (at most 128 atoms): from 64 s (1 face) to 6.1 min (13 faces) on 16 vCPUs (AMD EPYC), summing to 8.4 min.", "r²SCAN relaxation in a fixed cell, 11 runs (cell with vacuum): from 40 s (24 atoms, 9 k-points, 3 steps) to 26 min (80 atoms, 12 k-points, 6 steps) on 16 vCPUs, summing to 76 min.", "r²SCAN single point, 10 runs: from 10 s (8 atoms, 80 k-points) to 2.3 min (8 atoms, 1,260 k-points) on 4 vCPUs, summing to 7.5 min.", "r²SCAN single point, 21 runs: from 20 s (24 atoms, 16 k-points, cell with vacuum) to 50 min (80 atoms, 54 k-points, cell with vacuum) on 16 vCPUs, summing to 1.8 h.", "r²SCAN single point with band energies, 4 runs (cell with vacuum): from 3.3 min (40 atoms, 16 k-points, bands at 20 k-points) to 17 min (80 atoms, 8 k-points, bands at 18 k-points) on 16 vCPUs, summing to 41 min.", "r²SCAN single point with band energies, 2 runs (8 atoms, bands at 1 k-point): 6 s (75 k-points) and 7 s (5×5×5 k-mesh) on 4 vCPUs (Intel Xeon).", "HSE06 single point with band energies (8 atoms, 5×5×5 k-mesh, bands at 3 k-points): 1.7 min on 16 vCPUs (Intel Xeon).", "HSE06 single point, 5 runs (cell with vacuum): from 2.0 min (24 atoms, 4 k-points) to 25 min (48 atoms, 6 k-points) on 16 vCPUs, summing to 69 min.", "Together these used 81 vCPU-hours.", "These runs were for 6 cuts of its faces together."]}}